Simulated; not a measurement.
{"step": "HCOOH* → HCO* + OH*", "covered_by": "acac*, 4 in the cell, or 2.3 a nm²", "abbreviations": {"acac": "acetylacetonate, C5H7O2"}, "face": "Mo(110)", "about": "Part of a network of reactions for the thermal atomic layer deposition of Mo on itself. The slab was cut from the crystal at rev-vdW-DF2's lattice (a = 3.149 Å), and is 6.7 Å thick, with its lowest 50% of atoms held. In rev-vdW-DF2's tests of this slab with Cl, CO and an adatom, a finer k-mesh than the energies' moved an energy of adsorption by up to 0.03 eV (1.5%), a wider cell (where the site was the same) by 0.02 eV (0.8%), and more held layers by 0.02 eV (0.9%), where the percentages are of those energies' mean size. ", "method": "Plane-wave PAW DFT in our DFT code. rev-vdW-DF2 made the structures and vibrations, from starts that learned potentials proposed, and r²SCAN+rVV10, optB88-vdW and RPBE are single points on those structures. optB88-vdW is close kin to rev-vdW-DF2, so their agreement shows little. RPBE has no dispersion, so it binds large fragments too weakly, to the slab and to each other. A star marks what is adsorbed. Energies are electronic, with no zero-point energy unless they say so. PET-MAD ran with D3 dispersion. The slab is Mo100, with its lowest 50 atoms held, in a cell of 1.75 nm² by 25 Å, with a dipole correction. Its k-mesh is 2×2 shifted for structures and 3×3 for energies, which are extrapolated from a Gaussian smearing of 0.2 eV. Each energy had a search for lower electronic states. rev-vdW-DF2's also tested for a magnet, and the other methods have spin only where it found one. In a bond or a structure the slab's atoms are marked (s) and the layer's (l), and z is from the slab's highest atom under the layer alone. Atoms count as bonded within 1.22 times the sum of their covalent radii plus 0.1 Å, and hollows of different stacking aren't told apart. Wavenumbers are with the slab held still, so by the reduced mass the stretch of a bond to one of its atoms is too low, by up to about half where that atom is much the lighter. The layer is held still too, so the stretch of a heavy atom's bond to one of its light atoms can be several times too low. The layer's copies are spectators, and whatever the equation names is added to them. Every structure has that same count, which stay whole on the slab but are arranged anew, and its energy is taken against the layer alone, as its own search arranged it, which needn't be the lowest way. What is added can squeeze the spectators into the rest of a small cell, which can cost more than on a wide face at this coverage. Only a metal atom that is added, bare or in a complex, may bond to spectators, and not if one of its ligands is their like. Any other bond to one counts as another species, and so as another step. Whether such a layer would form, or last at a process's temperature, isn't tested here. Each reactant and product is at its lowest found, in a cell of its own with the whole layer.", "the_layer_alone_in_rev-vdW-DF2": {"copies_by_their_bonds": {"C to 1 Mo (×2); C to 2 Mo; O to 2 Mo (×2)": 3, "C to 2 Mo (×3); O to 2 Mo; O to 3 Mo": 1}}, "search": "The learned potential PET-MAD began 18 scans and 40 guesses with the bonds half made, tried tops in 64 further arrangements of the spectators, and refined the lowest. DFT tried 3 of its lowest paths, and a lower one may exist. Moves between sites, of the spectators too, are taken to be faster than the step.", "known_errors": ["Against 15 barriers of small molecules on Ru, Rh, Ir and NiAl, derived from measurements (three are those of functionals that match molecular beams, one of them RPBE), the mean absolute error was 0.41 eV (46% of the mean size) in rev-vdW-DF2, 0.50 (55%) in r²SCAN+rVV10, 0.35 (39%) in optB88-vdW and 0.16 (18%) in RPBE. On average rev-vdW-DF2 put the 7 from the gas 0.56 eV (77%) too low, the 5 splittings on the surface 0.29 eV (31%) too low and the 3 recombinations 0.28 eV (22%) too high. In rev-vdW-DF2, 29 differences between them of over 0.2 eV (0.87 on average) were 58% off, and 86% had the right sign. So rev-vdW-DF2 missed our pass mark (0.2 eV and 25%, with differences under 50% off and 85% right in sign). RPBE met it. Trends between faces are barely tested. No measured case had a halogen, a precursor or a large ligand, or was on Mo or a silicide.", "That check is of clean faces. Among spectators only two values were checked, water's binding among O on Ru and CO's barrier to burning among O on Rh (with 0.44 of a layer, against the measured 0.5), and the mean absolute error was 0.18 eV (20% of the mean size) in rev-vdW-DF2, 0.33 (37%) in r²SCAN+rVV10, 0.18 (21%) in optB88-vdW and 0.27 (30%) in RPBE. These are too few for a pass.", "A lower arrangement may exist. A fragment that is no step's reactant has seldom had such a start.", "Of 161 random states and tops on covered faces, a search twice as long from another seed found one lower by over 0.1 eV for 29 (18%), by 1.12 eV at most, and only a higher one for 25. It found one for 1 of the 2 that had none.", "In 14 random cases with no spin in the narrower cells, VASP's r²SCAN+rVV10 gave the saddles' heights over their two ends within 0.008 eV of this program's on average (1.0% of their mean size), and 0.04 eV at worst."], "outcome": "The top is a saddle that was converged on DFT's forces, with a negative curvature along its mode. DFT relaxations from its two sides gave the structures before and after it. Those could stop at 0.05 eV/Å, so either may be a shelf and no true minimum.", "top_above_the_reactants_eV": {"covered": {"r²SCAN+rVV10": 0.65, "optB88-vdW": 0.6, "RPBE": 0.7}, "clean": {"rev-vdW-DF2": 0.25, "r²SCAN+rVV10": 0.28, "optB88-vdW": 0.22, "RPBE": 0.21}}, "top_above_the_free_molecule_eV": {"covered": {"r²SCAN+rVV10": -0.8, "optB88-vdW": -0.64, "RPBE": 0.83, "signs": "differ, but only by RPBE's"}, "clean": {"rev-vdW-DF2": -1.44, "r²SCAN+rVV10": -1.65, "optB88-vdW": -1.5, "RPBE": -0.46}}, "top_above_the_products_eV": {"covered": {"rev-vdW-DF2": 2.06, "r²SCAN+rVV10": 2.12, "optB88-vdW": 2.06, "RPBE": 2.09, "range": "0.06 eV, 3% of their mean size (0.06 eV without RPBE)"}, "clean": {"rev-vdW-DF2": 1.75, "r²SCAN+rVV10": 1.91, "optB88-vdW": 1.72, "RPBE": 1.6}}, "reaction_energy_eV": {"covered": {"rev-vdW-DF2": -1.45, "r²SCAN+rVV10": -1.47, "optB88-vdW": -1.46, "RPBE": -1.39, "range": "0.08 eV, 6% of their mean size (0.02 eV without RPBE)", "signs": "agree"}, "clean": {"rev-vdW-DF2": -1.5, "r²SCAN+rVV10": -1.63, "optB88-vdW": -1.49, "RPBE": -1.39}}, "rise_of_the_top_from_the_clean_face_eV": {"r²SCAN+rVV10": 0.85, "optB88-vdW": 0.86, "RPBE": 1.29, "signs": "agree"}, "rates": {"about": "By transition-state theory, at kT/h over the highest in free energy of the top and the two sides, with no tunnelling, diffusion or count of equivalent paths. Where two fragments meet, a constant is per site, and is to be multiplied by both coverages. The adsorbate's atoms vibrate harmonically on a rigid slab, with imaginary modes and those under 50 cm⁻¹ raised to that, which understates the entropy of what is loosely bound. They leave out the layer's own vibrations and the entropy of its arrangements.", "°C": [200, 300, 400], "forward": {"rev-vdW-DF2_zero_point_change_to_the_top_eV": -0.07, "rev-vdW-DF2_prefactor_over_the_top_at_300_°C_per_s": "7.5e+12", "log10_rate_constant_per_s": {"rev-vdW-DF2": [7.0, 8.1, 8.8], "r²SCAN+rVV10": [6.7, 7.8, 8.6], "optB88-vdW": [7.2, 8.2, 9.0], "RPBE": [6.2, 7.4, 8.2], "range": [1.0, 0.8, 0.8], "range_without_RPBE": [0.5, 0.4, 0.4]}}, "backward": {"rev-vdW-DF2_zero_point_change_to_the_top_eV": 0.01, "rev-vdW-DF2_prefactor_over_the_top_at_300_°C_per_s": "6.0e+12", "log10_rate_constant_per_s": {"rev-vdW-DF2": [-9.3, -5.5, -2.8], "r²SCAN+rVV10": [-9.9, -5.9, -3.1], "optB88-vdW": [-9.3, -5.5, -2.8], "RPBE": [-9.6, -5.7, -2.9], "range": [0.6, 0.4, 0.3], "range_without_RPBE": [0.6, 0.4, 0.3]}}, "from_the_gas": {"about": "Of an ideal gas that is trapped at every collision, and then either leaves or takes this step, on 15 sites a nm². It assumes a free way to where the path begins, which may be a ready hole in the layer, so the real chance may be orders of magnitude lower.", "collisions_per_site_and_s_at_10_Pa": [12000.0, 11000.0, 10000.0], "log10_chance_per_collision_if_the_way_in_is_free": {"rev-vdW-DF2": [0.0, -0.1, -0.5], "r²SCAN+rVV10": [0.0, 0.0, 0.0], "optB88-vdW": [0.0, 0.0, -0.2], "RPBE": [-13.5, -12.0, -10.8], "range": [13.5, 12.0, 10.8], "range_without_RPBE": [0.0, 0.1, 0.5]}}}, "in_rev-vdW-DF2": {"apart": {"HCOOH*": "O to 2 Mo; C to 3 Mo; O to 1 Mo", "HCO*": "C to 3 Mo; O to 2 Mo", "OH*": "O to 3 Mo"}, "along_the_path": {"before": {"eV_against_the_top_on_the_structures_mesh": -0.45, "parting_C2–O4_Å": 1.47, "bonded": "O to 2 Mo; C to 1 Mo; O to 1 Mo"}, "top": {"eV_against_the_top_on_the_structures_mesh": 0.0, "parting_C2–O4_Å": 1.78, "bonded": "O to 2 Mo (×2); C to 2 Mo"}, "after": {"eV_against_the_top_on_the_structures_mesh": -1.08, "parting_C2–O4_Å": 2.94, "bonded": "O to 2 Mo; C to 2 Mo; O to 3 Mo"}}, "at_the_top": {"bonds_to_the_slab_Å": {"O1–Mo(s)": [2.16, 2.23], "C2–Mo(s)": [2.21, 2.59], "O4–Mo(s)": [2.14, 2.32]}, "own_bonds_Å": {"O1–C2": 1.34, "C2–H3": 1.11, "O4–H5": 0.99}, "bader_charge_e": -1.08, "bader_charges_e": {"O1": -1.13, "C2": 0.51, "H3": 0.05, "O4": -1.09, "H5": 0.58}, "work_function_eV": {"the_layer_alone": 3.74, "with_it": 3.69}, "wavenumbers_cm-1": "364i 149 213 240 351 390 452 510 581 739 989 1113 1196 2889 3425", "to_the_nearest_spectators_Å": ["H5–H(l) 2.13", "O1–H(l) 2.17", "H5–O(l) 2.19"], "structure_Å": "O1 0.00 0.00 1.72; C2 -1.32 -0.21 1.79; H3 -1.69 -0.44 2.81; O4 -1.86 1.48 1.65; H5 -1.77 2.21 2.31; Mo(s) 0.77 -1.21 0.10; Mo(s) -0.31 1.28 -0.07; Mo(s) -2.15 -1.26 0.02; Mo(s) -3.08 1.34 -0.11; H(l) -3.76 2.05 3.05; H(l) 1.44 -0.49 3.27; O(l) -2.41 4.19 1.64"}}, "notes": ["Some of the clean face's values are from a cell of another width.", "In RPBE the reactant lies above the free molecule at this structure, so barriers and rates from that state mean little there."], "doubts": ["The barrier to getting through the layer from the gas has no estimate here, and may be what limits this step."], "run_times": ["a search for a fragment's layers with the learned potential PET-MAD (212 atoms): 4,289 s on 16 vCPUs (AMD EPYC).", "anneals by molecular dynamics, and relaxations with a learned potential, and not DFT (156 atoms): 136 s on one shared H100.", "relaxations with a learned potential, and not DFT (156 atoms): 3 s on one shared H100.", "rev-vdW-DF2 relaxation of a slab in our DFT code, 4 runs (156 atoms): 498 to 811 s each on 16 vCPUs (AMD EPYC).", "a run of our DFT code that needed more memory, 3 runs (156 to 161 atoms): 304 to 345 s each on 16 vCPUs (AMD EPYC).", "rev-vdW-DF2 single point on a slab in our DFT code, with a search for lower electronic states, 3 runs (156 to 161 atoms): 426 to 485 s each on 32 vCPUs (AMD EPYC, Intel Xeon).", "a search for a fragment's poses with the learned potential PET-MAD (105 atoms): 440 s on 16 vCPUs (AMD EPYC).", "a search for a step's saddles with the learned potential PET-MAD, 2 runs (105 to 161 atoms): 1,473 to 2,777 s each on 16 vCPUs (Intel Xeon).", "a search for a fragment's poses among spectators with the learned potential PET-MAD (161 atoms): 1,330 s on 16 vCPUs (Intel Xeon).", "rev-vdW-DF2 search for a saddle and its ends in our DFT code, with the learned potential PET-MAD choosing the steps (161 atoms): 8,675 s on 16 vCPUs (Intel Xeon).", "r²SCAN+rVV10 single point on a slab in our DFT code, with a search for lower electronic states, 2 runs (156 to 161 atoms): 370 to 420 s each on 16 vCPUs (AMD EPYC).", "optB88-vdW single point on a slab in our DFT code, with a search for lower electronic states, 2 runs (156 to 161 atoms): 179 to 263 s each on 16 vCPUs (AMD EPYC, Intel Xeon).", "RPBE single point on a slab in our DFT code, with a search for lower electronic states, 2 runs (156 to 161 atoms): 116 to 149 s each on 16 vCPUs (AMD EPYC, Intel Xeon).", "rev-vdW-DF2 single point on a slab in our DFT code, with a search for lower electronic states (156 atoms): 78 s on 16 vCPUs (AMD EPYC).", "rev-vdW-DF2 force constants of an adsorbate by finite differences in our DFT code (161 atoms): 1,110 s on 16 vCPUs (AMD EPYC)."]}